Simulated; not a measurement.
{"formula": "AuCrTe4", "space_group": "P2/m", "property": "Raman spectrum", "method": {"name": "harmonic modes at Γ, from force constants by displacements in r²SCAN+rVV10", "program": "The DFT code, with our own scripts for the modes and their symmetries", "known_error": "In our tests on 8 metals, half of 23 measured Raman lines were met within 2.1%, but three were 13 to 15% off."}, "notes": ["Only a few kinds of bond are examined in naming a mode's motion, so it may also stretch others.", "The lines' areas aren't calculated.", "Scattering by magnons is left out.", "The k-points can move a metal's low modes far: in our tests a denser mesh raised one by half in one metal, and made a large imaginary one real in another.", "The values leave out spin–orbit coupling.", "The remaining notes are on the crystal's structure and ground state.", "r²SCAN+rVV10 can give a metal moments that are too large, or that the real one lacks, and can choose the wrong order."], "caution": "Some of these results are doubtful; see the notes after them.", "structure": {"cell": {"a": 5.534, "b": 4.027, "c": 7.456, "beta": 91.05}, "sites": [["Au", "1a", 0, 0, 0], ["Cr", "1f", 0, 0.5, 0.5], ["Te", "2m", 0.2974, 0, 0.3801], ["Te", "2n", 0.2231, 0.5, 0.8299]], "relaxed_in": "r²SCAN+rVV10", "starting_structure": "a calculated one from the Materials Project"}, "values": {"lines_allowed_by_symmetry": 6, "strongest_line_cm-1": null, "strongest_line_percent_of_area": null, "strongest_line_efficiency_1e-9_per_cm_per_sr": null, "total_efficiency_1e-9_per_cm_per_sr": null, "lines": [{"frequency_cm-1": 103, "symmetry": "Bg", "kinetic_energy_and_motion": "Te 100%"}, {"frequency_cm-1": 103, "symmetry": "Ag", "kinetic_energy_and_motion": "Te 100%"}, {"frequency_cm-1": 111, "symmetry": "Ag", "kinetic_energy_and_motion": "Te 100%"}, {"frequency_cm-1": 119, "symmetry": "Bg", "kinetic_energy_and_motion": "Te 100%; stretches Au–Te"}, {"frequency_cm-1": 135, "symmetry": "Ag", "kinetic_energy_and_motion": "Te 100%"}, {"frequency_cm-1": 162, "symmetry": "Ag", "kinetic_energy_and_motion": "Te 100%"}], "optical_modes_by_where_symmetry_allows_them": {"Raman": "4Ag + 2Bg", "infrared": "3Au + 6Bu"}}, "ground_state": {"method": "r²SCAN+rVV10", "program": "dft", "energy_above_hull_meV_per_atom": 0, "magnetic_order": "antiferromagnetic"}, "notes_on_the_results": {"notes": ["In r²SCAN+rVV10 the crystal has no gap, so any laser would be in resonance.", "A separate calculation of its harmonic spectrum, by frozen waves, found no imaginary mode at its own wavevectors.", "The remaining notes are on the crystal's structure and ground state.", "The ground state's bands, in r²SCAN+rVV10, touch or overlap only slightly, and that functional can close a real gap.", "Spin–orbit coupling takes the ground state's density of states at the Fermi level from 0.07 to 0.09 per eV per atom."]}, "run_times": {"this_property": ["r²SCAN+rVV10 finite-difference Γ-point phonons with their ground state (12 atoms, 294 k-points, spin-polarised): 42 min on 16 vCPUs (AMD EPYC)."]}}